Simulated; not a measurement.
{"formula": "Nb3Co3N", "space_group": "Fd-3m", "property": "Bader charges", "method": {"name": "r²SCAN, with Bader's analysis of the density", "program": "our DFT code", "known_error": "In our tests on over 100 crystals, our DFT code's and VASP's mean charges of an element differed by 0.01 e in the median, and by about 0.3 e at most, in perchlorates, where our DFT code's match a calculation with all the electrons."}, "notes": ["Sites are numbered by element in the order of the structure's list, and are given only where an element's atoms differ by 0.05 e or more.", "A Bader charge is not an oxidation state: in a salt it's usually smaller, and in an alloy it also counts how the atoms share the space.", "Our own script averages the atoms' charges, and gives any maximum of the density on a bond between two like atoms of a non-metal or metalloid to those atoms.", "Electrons between the atoms, as in an electride, count as an atom's unless the density has a maximum there.", "The remaining notes are on the crystal's structure and ground state.", "r²SCAN can give a metal moments that are too large, or that the real one lacks, and can choose the wrong order.", "r²SCAN puts the magnetic metals Cr, Fe and Co too low in energy beside many of their compounds, so this crystal's energy above the hull may be too high."], "structure": {"origin_choice": 2, "cell": {"a": 11.293}, "sites": [["Nb", "48f", 0.4303, 0.125, 0.125], ["Co", "16c", 0, 0, 0], ["Co", "32e", 0.2024, 0.2024, 0.2024], ["N", "16d", 0.5, 0.5, 0.5]], "relaxed_in": "r²SCAN", "starting_structure": "a calculated one from the Alexandria database"}, "values": {"mean_charges_e": {"Nb": 1.1, "Co": -0.51, "N": -1.79}, "charges_of_unlike_sites_e": {"Co1": -0.41, "Co2": -0.56}, "mean_basin_volumes_Å3": {"Nb": 13.9, "Co": 12.8, "N": 9.7}}, "ground_state": {"method": "r²SCAN", "program": "our DFT code", "energy_above_hull_meV_per_atom": 19, "magnetic_order": "ferromagnetic"}, "run_times": {"this_property": ["Our DFT code, r²SCAN single point with Bader charges (28 atoms, 7×7×7 k-mesh, spin-polarised): 1.7 min on 16 vCPUs (Intel Xeon)."]}}